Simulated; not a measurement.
{"formula": "Ba5Bi2O10", "space_group": "Cc", "property": "point defect", "of": {"defect": "Cr on Bi's site", "site_is_one_of": [["Bi", "4a", 0.0241, 0.3473, 0.7042], ["Bi", "4a", 0.4951, 0.1716, 0.0416]]}, "method": {"name": "r²SCAN supercell at one k-point, searched from several starting structures in PBEsol, corrected for its size, and set against HSE06's band edges", "program": "VASP 6.6.1, with our DFT code for the band edges and the permittivity, and pydefect 0.10.1 for the correction", "known_error": "Twenty-nine levels of Ti to Cu, nearly all in tetrahedral semiconductors, were 0.2 eV from measured ones on average, but both in gaps of over 3.5 eV were 0.8 too high; formation energies were 0.5 eV off for Schottky and Frenkel pairs, nearly all in halides, and a like calculation of neutral oxygen vacancies was 0.8 eV off."}, "notes": ["Charges from +1 to −3 were calculated, in a supercell of 102 atoms whose images lie 10.8 Å apart. There, at one mean-value k-point, away from Γ, VASP relaxed 28 defect structures with PBEsol, and then, with r²SCAN, the best at each charge that the defect held. A relaxation stops, often at its first step in the second functional, once it is predicted to gain under 4 meV more in the first or 8 meV in the second, and that gain is counted. One that runs out of steps may have up to 50 meV left. The size correction (after Kumagai and Oba) uses a static permittivity of 18 to 23 by axis.", "Only the nearest neighbours are listed, so longer bonds may be left out.", "The remaining notes are on the crystal's structure and ground state.", "The gap in r²SCAN is typically 20 to 30% too narrow, by our tests."], "caution": "Some of these results are doubtful; see the notes after them.", "values": {"stable_charges": null, "transition_levels": null, "formation_energy_with_fermi_level_at_valence_band_top_eV": null, "formation_energy_with_fermi_level_in_mid_gap_eV": null}, "structure": {"cell": {"a": 6.254, "b": 10.869, "c": 18.474, "beta": 88.55}, "sites": [["Ba", "4a", 0, 0.0088, 0], ["Ba", "4a", 0.0223, 0.0145, 0.7442], ["Ba", "4a", 0.0226, 0.3175, 0.8951], ["Ba", "4a", 0.0475, 0.3409, 0.3507], ["Ba", "4a", 0.505, 0.1685, 0.6235], ["Bi", "4a", 0.0241, 0.3473, 0.7042], ["Bi", "4a", 0.4951, 0.1716, 0.0416], ["O", "4a", 0.0899, 0.4811, 0.2439], ["O", "4a", 0.182, 0.2136, 0.4779], ["O", "4a", 0.2532, 0.3829, 0.6112], ["O", "4a", 0.2119, 0.2353, 0.0032], ["O", "4a", 0.2562, 0.2541, 0.7586], ["O", "4a", 0.2699, 0.1843, 0.2745], ["O", "4a", 0.3157, 0.067, 0.1256], ["O", "4a", 0.4463, 0.4184, 0.3729], ["O", "4a", 0.5182, 0.0174, 0.9781], ["O", "4a", 0.4655, 0.3077, 0.132]], "relaxed_in": "r²SCAN", "starting_structure": "a guess, made by putting other elements into another crystal's structure, and relaxing or resizing it with learned potentials"}, "ground_state": {"method": "r²SCAN", "program": "our DFT code", "energy_above_hull_meV_per_atom": 5, "magnetic_order": "none"}, "notes_on_the_results": {"notes": ["The band edges are HSE06's, by our DFT code, 2.8 eV apart. Aligned by the mean electrostatic potential, HSE06's valence-band top lies 0.71 eV below r²SCAN's, and its conduction-band bottom 0.28 eV above r²SCAN's, whose gap is 1.80 eV with the supercell's settings. These values leave out spin–orbit coupling, which widens the ground state's gap by 0.02 eV. Unless it is said below, a deep level stays put while those edges move, so its depth changes by that edge's shift.", "The defect's levels aren't settled, since at a charge of 0 a run didn't finish or didn't settle, and at a charge of −3 the whole cell rearranged. Started from the same rearrangement, the perfect supercell gains nothing that matters in PBEsol, so the rearrangement is the defect's own, and reaches too far for this cell.", "The study goes on without counting those runs of the defect, so none of the numbers below is settled. As the Fermi level rises through the gap, the defect's charge goes from +1 to 0, then −2, then −3. (+1/0) lies 1.31 eV above the valence-band top and 1.48 eV below the conduction-band bottom. (0/−2) lies 2.05 eV above the valence-band top and 0.74 eV below the conduction-band bottom. It takes more than one electron at once (negative U), and there the charge −1 lies 0.22 eV higher. (−2/−3) lies 2.43 eV above the valence-band top and 0.36 eV below the conduction-band bottom. A missing state could only deepen the donor level.", "At a charge of +1, it has 6 O at 1.68 to 2.25 Å, where Bi had 6 O at 2.05 to 2.23 Å. At a charge of 0, with one unpaired electron and 87% of the atoms' spin on one Cr, it has 6 O at 1.68 to 2.37 Å, where Bi had 6 O at 2.05 to 2.23 Å. At a charge of −2, with one unpaired electron and 86% of the atoms' spin on one Cr, it has 5 O at 1.66 to 2.00 Å, where Bi had 6 O at 2.05 to 2.23 Å (of which 1 O is now 2.55 Å away), and 2 O atoms have moved 0.7 to 0.9 Å off their sites. At a charge of −3, with two unpaired electrons and 49% of the atoms' spin on one Cr, it has 5 O at 1.65 to 2.02 Å, where Bi had 6 O at 2.05 to 2.23 Å (of which 1 O is now 2.57 Å away), and lies 0.3 Å off the site, and 2 O atoms have moved 0.8 to 0.9 Å off their sites.", "Formation energy, not settled: 0.77 eV with the Fermi level in mid-gap (−0.54 eV at the valence-band top and −1.08 eV at the conduction-band bottom), with chemical potentials, counted from the elements at 0 K, of −6.90 eV for Cr and −2.54 eV for Bi, in equilibrium with solid BaO from the Materials Project, solid Ba₄Bi₂O₉ (structure by analogy), solid Ba₂BiO₄ (structure by analogy) and solid BaCrO₄ from the Materials Project. By these energies the crystal can't form from O₂ at 1000 K and 1 bar (−1.10 eV for O), so, of the growths that its competing phases allow, the one that needs the least of that gas is taken, whether or not it is the best. Where the energy is below zero, the defect would form until it had moved the Fermi level. These energies put the crystal 5 meV per atom above its competing phases of other formulas, which is within the functional's error, so it is taken as level with them, which narrows the chemical potentials' range or fixes them.", "At a charge of +1 the defect can capture an electron from the conduction-band bottom, which frees 1.48 eV. Its luminescence isn't settled, since its levels aren't, so these numbers are only for information. The atoms then move, by 4.4 amu^½ Å in mass-weighted distance, and give 0.92 eV to phonons, so the emission peaks at 0.56 eV. Of that relaxation, 0.25 eV is the correction for the cell's size, mostly for the ions' polarisation beyond it. The motion and its forces are only those within the cell. By the forces that set off that motion, the phonons' mean energy is 61 meV, and so the Huang–Rhys factor is 15. That makes the band 0.56 eV wide at half its height in the cold, and 0.61 eV at 300 K. The two states' parabolas cross 0.09 eV up, which is the classical barrier to capture without light. Any error in HSE06's gap passes into these energies.", "At a charge of 0 and −3 at least one starting structure didn't settle, or rearranged the whole cell, and is left out. It didn't settle on every site, so a lower one may have been missed. Where Cr has a partly filled d or f shell, its levels are less sure, since r²SCAN misplaces such a shell.", "These further numbers aren't settled. Another state at a charge of −3 isn't counted, since the whole cell rearranged. If it is counted, then by r²SCAN's own states, at +1, 0, −1, −2 and −3, the uncounted state at a charge of −3 misses being stable by 0.23 eV.", "The remaining notes are on the crystal's structure and ground state.", "The crystal's relaxation moved far from the starting structure."]}, "run_times": {"this_property": ["Our DFT code, r²SCAN single point (34 atoms, 16 k-points): 43 s on 4 vCPUs (Intel Xeon).", "Our DFT code, HSE06 single point with band energies (34 atoms, 16 k-points, bands at 1 k-point): 4.3 min on 32 vCPUs (Intel Xeon).", "Our DFT code, r²SCAN single point with band energies (34 atoms, 30 k-points, bands at 4 k-points): 26 s on 16 vCPUs (Intel Xeon).", "Our DFT code, r²SCAN DFPT Γ-point phonons, permittivity and Born charges with their ground state (34 atoms, 30 k-points, further k-points of its own for the field's response): 3.1 min on 16 vCPUs (AMD EPYC).", "pydefect, finite-size charge corrections, 30 runs: 2 to 4 s each on 4 vCPUs, summing to 79 s.", "Its runs, timed or not, include those on the perfect crystal, and any on an element, but not those behind its hull of competing phases."]}}